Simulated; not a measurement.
{"formula": "La2Au15Sn2", "space_group": "R-3m", "property": "Mössbauer parameters", "of": {"nucleus": "197Au"}, "method": {"name": "r²SCAN", "program": "dft", "known_error": "Those of linear gold(I) were 11 to 38% too small, and those of square-planar gold(III) up to 1.9 mm/s off, most of all where the measured one is near zero."}, "notes": ["Spin–orbit coupling is left out, which can move the gradients at and beside Au and Sn. In our tests it moved some heavy elements' by next to nothing, and Bi's in Bi₂Se₃ by over half."], "values": {"sites": {"Au1": {"isomer_shift_mm_per_s": null, "quadrupole_splitting_mm_per_s": 1.34, "Vzz_1e21_V_per_m2": 11.6, "asymmetry": 0.78, "Vzz_axis": "at 84° to its shortest bond (to Au)"}, "Au2": {"isomer_shift_mm_per_s": null, "quadrupole_splitting_mm_per_s": -2.34, "Vzz_1e21_V_per_m2": -21.9, "asymmetry": 0.22, "Vzz_axis": "at 26° to its shortest bond (to Au)"}, "Au3": {"isomer_shift_mm_per_s": null, "quadrupole_splitting_mm_per_s": -1.93, "Vzz_1e21_V_per_m2": -17.5, "asymmetry": 0.49, "Vzz_axis": "at right angles to c"}}}, "structure": {"cell": {"a": 9.741, "c": 14.162}, "sites": [["La", "6c", 0, 0, 0.3469], ["Au", "9d", 0.5, 0, 0.5], ["Au", "18f", 0.3186, 0, 0], ["Au", "18h", 0.1608, 0.8392, 0.4888], ["Sn", "6c", 0, 0, 0.1007]], "relaxed_in": "r²SCAN", "starting_structure": "a calculated one from the Alexandria database"}, "ground_state": {"method": "r²SCAN", "program": "dft", "energy_above_hull_meV_per_atom": 53, "magnetic_order": "none"}, "notes_on_the_results": {"notes": ["The parameters are for atoms at rest. Velocities are for the γ ray of 77.3 keV. The splitting has the sign of eQVzz, for the ground level's tabulated quadrupole moment Q of +547 mb (Stone, IAEA, INDC(NDS)-0833, 2021). A site's number counts its element's sites in the structure's order.", "At Au1 the isomer shift comes out as +0.34 mm/s.", "At Au2 the isomer shift comes out as +1.55 mm/s.", "At Au3 the isomer shift comes out as +0.87 mm/s.", "By Löwdin's projections in the DFT code, Au1's d orbitals hold 9.70 electrons, and dxy + dx²−y² − (dxz + dyz)/2 − dz² is +0.02, with z along the axis of Vzz; Au2's d orbitals hold 9.73 electrons, and dxy + dx²−y² − (dxz + dyz)/2 − dz² is +0.01, with z along the axis of Vzz; Au3's d orbitals hold 9.71 electrons, and dxy + dx²−y² − (dxz + dyz)/2 − dz² is +0.01, with z along the axis of Vzz. These counts move charge from anions to cations, so they compare only between sites with like neighbours, and to about 0.03 electron. A positive imbalance makes Vzz more positive, but uneven p orbitals, which aren't counted, often outweigh it.", "The isomer shift is against a source in Pt, from the density at the nucleus by a straight line that is fitted to the measured shifts of 12 sites. It misses those by nearly a fifth of their range, so the shift isn't given as a value."]}, "run_times": {"this_property": ["r²SCAN single point with electric field gradients (19 atoms, 9×9×9 k-mesh): 1.9 min on 16 vCPUs (Intel Xeon).", "r²SCAN single point with electric field gradients on a coarser k-mesh as a check (19 atoms, 256 k-points): 34 s on 4 vCPUs (AMD EPYC).", "r²SCAN single point (19 atoms, 256 k-points): 29 s on 16 vCPUs (Intel Xeon).", "Together these used 40 vCPU-minutes."]}}